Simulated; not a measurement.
{"formula": "TeSe2", "space_group": "R-3m", "property": "one free layer's structure and bands, and the energy to peel it off the crystal", "method": {"name": "r²SCAN+rVV10, with HSE06 for the gap that is marked so", "program": "dft", "known_error": "In our tests its exfoliation energies lay within the wide scatter of measurements for three crystals and 35% under the one measurement for a fourth, the gaps of 11 monolayers were on average a fifth narrower than tunnelling spectra give on a substrate (which itself narrows them), and the ionisation energies of three dichalcogenides were within 0.15 eV of the usual values on a substrate, so that with the narrow gaps their affinities came out 0.4 to 0.6 eV too large, while wide-gap BN's ionisation energy was 1.5 eV too small. Those tests were all without HSE06."}, "notes": ["The layer's other figures leave out spin–orbit coupling.", "The shortest contact between the crystal's layers is Se–Se.", "The layer was relaxed with about 14 Å of vacuum between its images, keeping its symmetry, and wasn't tested for distortions or unstable vibrations. Its cell is converged to about 0.3% by its stress, with any steps made between relaxations in fixed cells.", "The space group and the ground state are the bulk crystal's, as are the sizes of the errors in the later notes, though their warnings about the method hold for the layer too.", "The remaining notes are on the crystal's structure and ground state.", "The ground state's two gaps alone don't show whether spin–orbit coupling has inverted the bands.", "With spin–orbit coupling a gap in r²SCAN+rVV10 is usually too narrow, unless the bands are inverted, so it needn't be nearer the real one than the gap without."], "caution": "Some of these results are doubtful; see the notes after them.", "values": {"exfoliation_energy_meV_per_Å2": 18.8, "exfoliation_energy_meV_per_atom": 84, "exfoliation_energy_from_a_better_stacking_meV_per_Å2": 20.4, "layer_band_gap_eV": 0.67, "layer_gap_is_direct": false, "layer_least_direct_gap_eV": 1.22, "layer_valence_top_at": "a point 0.3 of the way from Γ to K", "layer_conduction_bottom_at": "Γ", "layer_band_gap_hse06_eV": 0.9, "layer_band_gap_with_spin_orbit_eV": 0.54, "layer_ionisation_energy_eV": 5.73, "layer_electron_affinity_eV": 5.06, "layer_magnetic_order": "none", "layer_thickness_between_outermost_nuclei_Å": 3.32, "layer_strain_when_freed_percent": -0.2, "layer_spacing_in_the_crystal_Å": 6.26, "shortest_contact_between_layers_Å": 3.71}, "structure": {"free_layer": {"layer_group_in_its_standard_setting": "p-3m1", "cell": {"a": 3.93, "b": 3.93, "gamma": 120.0}, "columns": ["element", "x", "y", "height_Å"], "atoms": [["Te", 0.0, 0.0, 0.0], ["Se", 0.3333, 0.6667, -1.659], ["Se", 0.6667, 0.3333, 1.659]], "relaxed_in": "r²SCAN+rVV10"}, "bulk_crystal": {"cell": {"a": 3.937, "c": 18.793}, "sites": [["Te", "3a", 0, 0, 0], ["Se", "6c", 0, 0, 0.2448]], "relaxed_in": "r²SCAN+rVV10", "starting_structure": "a calculated one from the Alexandria database"}}, "ground_state": {"method": "r²SCAN+rVV10", "program": "dft", "energy_above_hull_meV_per_atom": 18, "magnetic_order": "none"}, "notes_on_the_results": {"notes": ["By an estimate from runs of rigid layers, the crystal would gain 1.6 meV/Å² by sliding its layers to another stacking.", "Where the edges lie is less sure than the gap, since other valleys may come close.", "In HSE06, by the DFT code, at the same positions and without spin–orbit coupling, the layer's gap is 0.90 eV, indirect by 0.59 eV. The crystal's gap in HSE06 is 0.41 eV.", "In the DFT code's r²SCAN+rVV10, the layer's gap is 0.54 eV with spin–orbit coupling and 0.67 eV without.", "The remaining notes are on the crystal's structure and ground state.", "The crystal lies 18 meV per atom above another structure of this formula, one from the Materials Project in space group C2, whose strongest bonds, judged by their lengths, form chains.", "In r²SCAN+rVV10, a gap as narrow as this crystal's is often half the real one, or less."]}, "run_times": {"this_property": ["r²SCAN+rVV10 single point, 8 runs (3 atoms): from 3 s to 10 s (both of those: 384 k-points) on 4 vCPUs, summing to 47 s.", "r²SCAN+rVV10 relaxation in a fixed cell, 3 runs (3 atoms, 64 k-points, cell with vacuum): from 9 s (3 steps) to 12 s (5 steps) on 4 vCPUs (AMD EPYC), summing to 30 s.", "r²SCAN+rVV10 single point with band energies, 6 runs (3 atoms, 64 k-points, cell with vacuum): from 7 s (bands at 84 k-points) to 16 s (bands at 96 k-points) on 4 vCPUs, summing to 67 s.", "HSE06 single point with band energies, 3 runs (3 atoms): from 23 s (196 k-points, bands at 3 k-points) to 31 s (98 k-points, bands at 5 k-points, cell with vacuum) on 16 vCPUs (AMD EPYC), summing to 81 s.", "r²SCAN+rVV10+SOC single point with band energies (3 atoms, 98 k-points, bands at 13 k-points, cell with vacuum): 37 s on 4 vCPUs (Intel Xeon).", "r²SCAN+rVV10+SOC single point with band energies (3 atoms, 98 k-points, with a search for the band edges, cell with vacuum): 31 s on 16 vCPUs (AMD EPYC).", "Together these used 42 vCPU-minutes."]}}